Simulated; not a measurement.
{"formula": "Ba3SbN", "space_group": "P6_3/mmc", "property": "point defect", "of": {"defect": "Tm on Ba's site"}, "method": {"name": "r²SCAN+rVV10 supercell at one k-point, searched from several starting structures in PBEsol, relaxed in VASP, given its energies by single points in our DFT code, corrected for its size, and set against HSE06's band edges, with the 4f electrons of Tm held in the core, as many as Tm³⁺ has", "program": "VASP 6.6.1 for the supercells' structures, with our DFT code for their energies, our DFT code for the band edges and the permittivity, and pydefect 0.10.1 for the correction", "known_error": "This sort of defect wasn't checked systematically, but donors' levels deeper than 0.1 eV were 0.4 eV from measured ones on average, and anion vacancies' 0.6 eV; any level at which the 4f shell of Tm gains or loses an electron is missing, and so is any charge that needs one; formation energies were 0.5 eV off for Schottky and Frenkel pairs, nearly all in halides, and a like calculation of neutral oxygen vacancies was 0.8 eV off. All those tests but the oxygen vacancies' had VASP's energies for the supercells, and not our DFT code's. The cells weren't relaxed again in our DFT code, which would usually change the energies only slightly."}, "notes": ["Charges from +1 to −1 were calculated, in a supercell of 50 atoms whose images lie 10.0 Å apart. There, at one mean-value k-point, away from Γ, VASP relaxed nine defect structures with PBEsol, and then, with r²SCAN+rVV10, the best at each charge that the defect held. A relaxation stops, often at its first step in the second functional, once it is predicted to gain under 4 meV more in the first or 8 meV in the second, and that gain is counted. One that runs out of steps may have up to 50 meV left. The size correction (after Kumagai and Oba) uses a static permittivity of 25 to 49 by axis.", "N₂ is taken as no richer than at 1000 K and 1 bar, and all else is at 0 K.", "Only the nearest neighbours are listed, so longer bonds may be left out.", "The remaining notes are on the crystal's structure and ground state.", "Without spin–orbit coupling, a narrow gap in r²SCAN+rVV10 of a compound of Sb, Te, Hg or Tl can be too wide as well as too narrow."], "caution": "Some of these results are doubtful; see the notes after them.", "structure": {"cell": {"a": 7.529, "c": 6.627}, "sites": [["Ba", "6h", 0.8396, 0.6792, 0.25], ["Sb", "2c", "1/3", "2/3", 0.25], ["N", "2a", 0, 0, 0]], "relaxed_in": "r²SCAN+rVV10", "starting_structure": "a calculated one from the Materials Project"}, "values": {"host_band_gap_eV": 1.43, "stable_charges": [1, 0], "further_charges_may_be_stable": true, "transition_levels": [{"charges": "+1/0", "above_valence_band_eV": 1.43, "below_conduction_band_eV": 0.01, "kind": "shallow donor"}], "formation_energy_with_fermi_level_at_valence_band_top_eV": {"+1": 0.72, "0": 2.14}, "formation_energy_with_fermi_level_in_mid_gap_eV": 1.43, "growth_for_these_energies": {"favours_the_defect": "most", "chemical_potentials_from_elements_at_0_K_eV": {"Tm": -2.15, "Ba": 0.0}, "in_equilibrium_with": ["elemental Ba", "solid Ba₅Sb₃ from the Materials Project", "solid TmN from the Materials Project"]}}, "ground_state": {"method": "r²SCAN+rVV10", "program": "our DFT code", "energy_above_hull_meV_per_atom": 0, "magnetic_order": "none"}, "notes_on_the_results": {"notes": ["Aligned by the mean electrostatic potential, HSE06's valence-band top lies 0.28 eV below r²SCAN+rVV10's, and its conduction-band bottom 0.24 eV above r²SCAN+rVV10's, whose gap is 0.92 eV with the supercell's settings. These values leave out spin–orbit coupling, which narrows the ground state's gap by 0.09 eV. Unless it is said below, a deep level stays put while those edges move, so its depth changes by that edge's shift.", "The formation energies and levels are from single points in our DFT code with r²SCAN+rVV10, at the same k-point, on the structures that VASP relaxed: the perfect cell's and the defect's at a charge of +1. The elements' energies are our DFT code's too, as the chemical potentials are. The structures, the spins, the orbitals that decide which states count and the band masses are VASP's. So are r²SCAN's own gap and band edges above. Our DFT code holds the 4f electrons of Tm in the core too, with an f projector that was set by agreement with VASP.", "The level (+1/0) is shallow: no deeper state of its electron was found by a search that began in PBEsol, and a hydrogen-like model with a calculated band mass of 0.36 free-electron masses binds it by under 0.01 eV.", "At a charge of +1, it has 2 N at 2.12 Å, where Ba had 2 N at 2.67 Å, and lies 0.5 Å off the site.", "The 4f electrons of Tm are held in the core, so any band edge, level or trapping that they would bring is left out. At a charge of −1 the extra electrons spread widely from each of the search's usual starting structures that settled in PBEsol, whose conduction band lies too low. So three distorted starting structures were relaxed again at a k-point where that band lies 0.32 eV higher. None gave a settled structure with those electrons localised in the gap. A DX centre isn't ruled out.", "The remaining notes are on the crystal's structure and ground state.", "Learned potentials relaxed some other structures of this formula and put them higher, and DFT didn't calculate them, so one may still be lower."]}, "run_times": {"this_property": ["Our DFT code, r²SCAN single point, 2 runs (10 atoms): 8 s (36 k-points) and 11 s (150 k-points) on 4 vCPUs.", "Our DFT code, r²SCAN single point with band energies, 2 runs (10 atoms, 36 k-points): 10 s (bands at 3 k-points) and 16 s (bands at 40 k-points) on 4 vCPUs (AMD EPYC).", "Our DFT code, HSE06 single point with band energies (10 atoms, 4×4×4 k-mesh, bands at 2 k-points): 89 s on 16 vCPUs (AMD EPYC).", "Our DFT code, r²SCAN single point with band energies (10 atoms, 80 k-points, bands at 4 k-points): 9 s on 4 vCPUs (AMD EPYC).", "Our DFT code, r²SCAN DFPT Γ-point phonons, permittivity and Born charges with their ground state (10 atoms, 80 k-points, 252-point k-mesh for the density and further k-points of its own for the field's response): 62 s on 16 vCPUs (AMD EPYC).", "pydefect, finite-size charge corrections, 8 runs: 2 s each on 4 vCPUs (AMD EPYC), summing to 16 s.", "Our DFT code, r²SCAN+rVV10 single point (50 atoms, 1 k-point, charged cell): 10 s on 16 vCPUs (Intel Xeon).", "Our DFT code, r²SCAN+rVV10 single point (50 atoms, 1 k-point): 17 s on 4 vCPUs (Intel Xeon).", "Our DFT code, r²SCAN+rVV10 single point with band energies (10 atoms, 80 k-points, bands at 4 k-points): 8 s on 4 vCPUs (Intel Xeon).", "Its runs, timed or not, include those on the perfect crystal, and any on an element, but not those behind its hull of competing phases."]}}